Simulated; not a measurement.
{"formula": "Ni6RhPt3", "space_group": "P2_1/m", "property": "electric field gradients and quadrupole couplings", "method": {"name": "r²SCAN", "program": "our DFT code", "known_error": "These runs use our DFT code's usual PAW data, as the ground state did."}, "notes": ["The gradients are for atoms at rest. Vzz is the tensor's principal value of largest size. A coupling is the size of eQVzz/h, for the isotope's tabulated quadrupole moment Q (Stone, IAEA, INDC(NDS)-0833, 2021). A site's number counts its element's sites in the structure's order.", "Spin–orbit coupling is left out, which can move the gradients at and beside Pt. In our tests it moved some heavy elements' by next to nothing, and Bi's in Bi₂Se₃ by over half.", "The gradients are those of the magnetic state, whose order, uneven filling of the orbitals or slight distortion can give a site a gradient or an asymmetry that the structure's symmetry forbids. Where it makes a site's atoms differ, the largest is given. An NQR line leaves out the hyperfine field of that order, which would split it.", "The remaining notes are on the crystal's structure and ground state.", "The magnetic orders were compared without spin–orbit coupling, which is strong on Rh, and can change which is lowest.", "r²SCAN can give a metal moments that are too large, or that the real one lacks, and can choose the wrong order."], "caution": "Some of these results are doubtful; see the notes after them.", "structure": {"cell": {"a": 6.946, "b": 4.234, "c": 9.142, "beta": 111.16}, "sites": [["Ni", "2e", -0.0018, 0.25, 0.3245], ["Ni", "2e", 0.1904, 0.25, 0.1317], ["Ni", "2e", 0.3869, 0.25, 0.9284], ["Ni", "2e", 0.6007, 0.25, 0.728], ["Ni", "2e", 0.7922, 0.25, 0.5339], ["Ni", "2e", 0.9896, 0.25, 0.8277], ["Rh", "2e", 0.3888, 0.25, 0.4272], ["Pt", "2e", 0.1817, 0.25, 0.6275], ["Pt", "2e", 0.5851, 0.25, 0.225], ["Pt", "2e", 0.8002, 0.25, 0.0248]], "relaxed_in": "r²SCAN", "starting_structure": "a calculated one from the Alexandria database"}, "values": {"sites": {"Ni1": {"Vzz_1e21_V_per_m2": -1.76, "asymmetry": 0.3, "isotope": "61Ni", "quadrupole_coupling_size_MHz": 6.89, "highest_NQR_line_MHz": 3.5}, "Ni2": {"Vzz_1e21_V_per_m2": 1.27, "asymmetry": 0.92, "isotope": "61Ni", "quadrupole_coupling_size_MHz": 4.97, "highest_NQR_line_MHz": 2.82}, "Ni3": {"Vzz_1e21_V_per_m2": 1.37, "asymmetry": 0.65, "isotope": "61Ni", "quadrupole_coupling_size_MHz": 5.38, "highest_NQR_line_MHz": 2.87}, "Ni4": {"Vzz_1e21_V_per_m2": 1.03, "asymmetry": 0.73, "isotope": "61Ni", "quadrupole_coupling_size_MHz": 4.02, "highest_NQR_line_MHz": 2.18}, "Ni5": {"Vzz_1e21_V_per_m2": 0.91, "asymmetry": 0.06, "isotope": "61Ni", "quadrupole_coupling_size_MHz": 3.58, "highest_NQR_line_MHz": 1.79}, "Ni6": {"Vzz_1e21_V_per_m2": -0.64, "asymmetry": 0.96, "isotope": "61Ni", "quadrupole_coupling_size_MHz": 2.49, "highest_NQR_line_MHz": 1.42}, "Rh": {"Vzz_1e21_V_per_m2": -1.13, "asymmetry": 0.21}, "Pt1": {"Vzz_1e21_V_per_m2": -3.05, "asymmetry": 0.85, "Vzz_axis": "at 71° to its shortest bond (to Ni)"}, "Pt2": {"Vzz_1e21_V_per_m2": -3.45, "asymmetry": 0.63, "Vzz_axis": "along its bonds to Pt and Rh"}, "Pt3": {"Vzz_1e21_V_per_m2": -4.27, "asymmetry": 0.59, "Vzz_axis": "along its bonds to Ni and Pt"}}}, "ground_state": {"method": "r²SCAN", "program": "our DFT code", "energy_above_hull_meV_per_atom": 46, "magnetic_order": "ferromagnetic"}, "notes_on_the_results": {"notes": ["At Pt1, a coarser mesh of k-points changes the gradient by 5%.", "By Löwdin's projections in our DFT code, Pt1's d orbitals hold 9.05 electrons, and dxy + dx²−y² − (dxz + dyz)/2 − dz² is −0.01, with z along the axis of Vzz; Pt2's d orbitals hold 9.03 electrons, and dxy + dx²−y² − (dxz + dyz)/2 − dz² is +0.02, with z along the axis of Vzz; Pt3's d orbitals hold 9.07 electrons, and dxy + dx²−y² − (dxz + dyz)/2 − dz² is +0.01, with z along the axis of Vzz. These counts move charge from anions to cations, so they compare only between sites with like neighbours, and to about 0.03 electron. A positive imbalance makes Vzz more positive, but uneven p orbitals, which aren't counted, often outweigh it.", "The gradient at Pt1, Pt2 and Pt3 is what is left of large parts that cancel.", "The gradient at Ni1, Ni2, Ni3, Ni4, Ni5 and Ni6 is less sure than the known error says. In our repeats of gradients over 0.3 × 10²¹ V/m² that passed our other checks, our DFT code's and VASP's sizes differed by over a quarter at 17 of 48 sites of Ni, against 4% of the sites of most other elements.", "At Ni1, Ni2, Ni3, Ni4, Ni5, Ni6 and Rh, a coarser mesh of k-points may change the gradient by up to a quarter, or by 0.04 × 10²¹ V/m² where it is small.", "We haven't compared a gradient at Pt1, Pt2 and Pt3 with measurement, so the known error doesn't cover it.", "Where the asymmetry is near 1, Vzz's sign and axis say little."]}, "run_times": {"this_property": ["Our DFT code, r²SCAN single point with electric field gradients (20 atoms, 700 k-points, spin-polarised): 3.2 min on 16 vCPUs (Intel Xeon).", "Our DFT code, r²SCAN single point with electric field gradients on a coarser k-mesh as a check (20 atoms, 360 k-points, spin-polarised): 4.3 min on 16 vCPUs (Intel Xeon).", "Our DFT code, r²SCAN single point (20 atoms, 360 k-points, spin-polarised): 4.6 min on 16 vCPUs (Intel Xeon).", "Together these used 3.2 vCPU-hours."]}}